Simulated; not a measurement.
{"formula": "Ba10Bi7Sb3O30", "space_group": "P-1", "property": "point defect", "of": {"defect": "N on O's site", "site": ["O", "2i", 0.3711, 0.5729, 0.1238]}, "method": {"name": "HSE06 supercell at one k-point, with the atoms held where r²SCAN left them after a search in PBEsol, and corrected for its size", "program": "VASP 6.6.1, with our DFT code for the band gap and the permittivities, and pydefect 0.10.1 for the correction"}, "notes": ["Only the nearest neighbours are listed, so longer bonds may be left out."], "caution": "Some of these results are doubtful; see the notes after them.", "values": {"host_band_gap_eV": 1.45, "stable_charges": null, "transition_levels": [{"charges": "+1/-1", "above_valence_band_eV": null, "below_conduction_band_eV": null}]}, "structure": {"cell": {"a": 6.1, "b": 10.535, "c": 13.719, "alpha": 74.85, "beta": 76.59, "gamma": 73.22}, "sites": [["Ba", "2i", 0.0001, 0.25, 0.7437], ["Ba", "2i", 0.204, 0.1497, 0.4513], ["Ba", "2i", 0.2004, 0.6545, 0.945], ["Ba", "2i", 0.3946, 0.0508, 0.1533], ["Ba", "2i", 0.4054, 0.553, 0.6477], ["Bi", "1a", 0, 0, 0], ["Bi", "2i", 0.1951, 0.3995, 0.2023], ["Bi", "2i", 0.3973, 0.8006, 0.4022], ["Bi", "2i", 0.399, 0.3007, 0.8996], ["Sb", "1g", 0, 0.5, 0.5], ["Sb", "2i", 0.1989, 0.9017, 0.6993], ["O", "2i", -0.0101, 0.7774, 0.7216], ["O", "2i", 0.0548, 0.9415, 0.352], ["O", "2i", 0.0799, 0.9306, 0.8433], ["O", "2i", 0.118, 0.4745, 0.3561], ["O", "2i", 0.1486, 0.4739, 0.8412], ["O", "2i", 0.1622, 0.1796, 0.9225], ["O", "2i", 0.1994, 0.6306, 0.4775], ["O", "2i", 0.2741, 0.3312, 0.0514], ["O", "2i", 0.2601, 0.3455, 0.548], ["O", "2i", 0.3183, 0.8732, 0.5558], ["O", "2i", 0.3493, 0.8711, 0.043], ["O", "2i", 0.3711, 0.5729, 0.1238], ["O", "2i", 0.4032, 0.03, 0.6754], ["O", "2i", 0.4523, 0.7458, 0.7496], ["O", "2i", 0.4759, 0.7319, 0.2515]], "relaxed_in": "r²SCAN", "starting_structure": "a guess, made by putting other elements into another crystal's structure, and relaxing or resizing it with learned potentials"}, "ground_state": {"method": "r²SCAN", "program": "our DFT code", "energy_above_hull_meV_per_atom": 2, "magnetic_order": "none"}, "notes_on_the_results": {"notes": ["Charges from +1 to −1 were calculated, in a supercell of 100 atoms whose images lie 10.5 Å apart. There, at one mean-value k-point, away from Γ, VASP relaxed twelve defect structures with PBEsol, and then, with r²SCAN, the best at each charge that the defect held. A relaxation stops, often at its first step in the second functional, once it is predicted to gain under 4 meV more in the first or 8 meV in the second, and that gain is counted. One that runs out of steps may have up to 50 meV left. The size correction (after Kumagai and Oba) uses a static permittivity of 29 to 35 by axis. Of three sites it is on the one that is lowest at a charge of −1, by 0.19 and 0.20 eV in PBEsol. Its other charges were started only there, and on another site its levels may differ. Of the 15 sites that O has, only three were calculated.", "VASP then ran HSE06 on two of the defect's structures and on the perfect cell, with the atoms held. Those are the states that were stable in r²SCAN or might become so, and the hybrid hasn't tested any other charge. The valence-band top is the perfect cell's highest level, moved by r²SCAN's step from its k-point to the true top, and the gap of 1.5 eV is HSE06's by our DFT code. These values leave out spin–orbit coupling, which narrows the ground state's gap by 0.10 eV.", "As the Fermi level rises through the gap, the defect's charge seems to go from +1 to −1. (+1/−1) isn't settled: at a charge of 0, the search for a trapped hole found only one that has at most a quarter of its orbital on any one atom, and whose depth this method can't give. Whatever that state's energy, the charges +1 and −1 cross 0.15 eV above the valence-band top and 1.30 eV below the conduction-band bottom, so the acceptor level is at least that deep. The charge of +1 may not be stable at all, since the state at a charge of 0 may lie lower.", "Counting from the valence-band top, the study from r²SCAN's energies, in the same gap, has (+1/−1) unsettled at 0.09 eV. Not all of that study's levels are settled.", "At a charge of −1, it has 2 Bi at 2.09 to 2.17 Å, where O had 2 Bi at 2.12 to 2.28 Å. At a charge of +1, it has 1 O at 1.55 Å and 1 Bi at 2.12 Å, where O had 2 Bi at 2.12 to 2.28 Å (of which 1 Bi is now 2.59 Å away), and lies 1.1 Å off the site.", "The remaining notes are on the crystal's structure and ground state.", "At its size, the gap in r²SCAN is typically 20 to 40% too narrow, by our tests, and can be under half the real one."], "on_the_method": {"known_error": "Only two deep acceptors' levels were checked, which were 0.06 and 0.13 eV deeper than measured."}}, "run_times": {"this_property": ["Our DFT code, r²SCAN single point (50 atoms, 16 k-points): 26 s on 16 vCPUs (Intel Xeon).", "Our DFT code, HSE06 single point with band energies (50 atoms, 8 k-points, bands at 6 k-points): 12 min on 32 vCPUs (Intel Xeon).", "Our DFT code, r²SCAN single point with band energies (50 atoms, 30 k-points, bands at 4 k-points): 21 s on 16 vCPUs (AMD EPYC).", "Our DFT code, r²SCAN DFPT Γ-point phonons, permittivity and Born charges with their ground state (50 atoms, 30 k-points, further k-points of its own for the field's response): 12 min on 16 vCPUs (AMD EPYC).", "pydefect, finite-size charge corrections, 21 runs: 2 to 5 s each on 4 vCPUs, summing to 53 s.", "Its runs, timed or not, include those on the perfect crystal, and the semilocal search for the defect's structures."]}}